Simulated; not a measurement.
{"formula": "TiMo", "space_group": "Cmmm", "property": "electric field gradients and quadrupole couplings", "method": {"name": "r²SCAN", "program": "dft", "known_error": "In our tests on 74 crystals, 83 quadrupole couplings of various elements lay typically 10% from the measured ones, and within 25% four times in five, though small ones can be far off."}, "notes": ["The gradients are for atoms at rest. Vzz is the tensor's principal value of largest size. A coupling is the size of eQVzz/h, for the isotope's tabulated quadrupole moment Q (Stone, IAEA, INDC(NDS)-0833, 2021)."], "caution": "Some of these results are doubtful; see the notes after them.", "values": {"sites": {"Ti": {"Vzz_1e21_V_per_m2": -2.16, "asymmetry": 0.09, "Vzz_axis": "along c", "isotope": "49Ti", "quadrupole_coupling_size_MHz": 12.9, "highest_NQR_line_MHz": 2.76}, "Mo": {"Vzz_1e21_V_per_m2": 10.0, "asymmetry": 0.74, "isotope": "95Mo", "quadrupole_coupling_size_MHz": 5.32, "highest_NQR_line_MHz": 1.47}}}, "structure": {"cell": {"a": 3.182, "b": 4.664, "c": 4.261}, "sites": [["Ti", "2a", 0, 0, 0], ["Mo", "2c", 0.5, 0, 0.5]], "relaxed_in": "r²SCAN", "starting_structure": "a calculated one from the Materials Project"}, "ground_state": {"method": "r²SCAN", "program": "dft", "energy_above_hull_meV_per_atom": 55, "magnetic_order": "none"}, "notes_on_the_results": {"notes": ["At Mo, a coarser mesh of k-points may change the gradient by up to a quarter, or by 0.04 × 10²¹ V/m² where it is small.", "The remaining notes are on the crystal's structure and ground state.", "Another structure of this formula, one from Alexandria in space group Imma, lies 48 meV per atom below the crystal."]}, "run_times": {"this_property": ["r²SCAN single point with electric field gradients (2 atoms, 31,850 k-points): 16 s on 16 vCPUs (AMD EPYC).", "r²SCAN single point with electric field gradients (2 atoms, 12,096 k-points): 19 s on 4 vCPUs (AMD EPYC).", "Together these used 5.5 vCPU-minutes."]}}